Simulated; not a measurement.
{"formula": "Cu3P2S8", "space_group": "P-3m1", "property": "dielectric response", "method": {"name": "PBEsol+U (U = 7 eV on Cu) perturbation theory, at 0 K", "program": "dft", "known_error": "In our tests of PBEsol on magnetic insulators, nearly all with a U, the electronic permittivity was typically 17% above the measured one (17 crystals, whose mean errors ran from 5 to 40%), and the static one typically 15% off, mostly too high, and at worst by about 43% (19, many measured at room temperature)."}, "notes": ["HSE06, or a U, can also open a gap in a crystal that is really a metal, and an insulator's response then doesn't apply to it.", "The remaining notes are on the crystal's structure and ground state.", "r²SCAN+rVV10 can give a metal moments that are too large, or that the real one lacks, and can choose the wrong order."], "caution": "The crystal's structure or ground state is in some doubt; see the notes after the results.", "values": {"static_permittivity": null, "electronic_permittivity": null, "ionic_permittivity": null, "refractive_index": null, "principal_refractive_indices": null, "birefringence": null, "reflectance_below_the_gap": null, "electronic_polarisability_Å3_per_formula_unit": null, "static_permittivity_tensor": null, "electronic_permittivity_tensor": null, "born_charges_e": null, "infrared_active_frequencies_cm-1": null, "permittivity_that_each_adds": null, "other_optical_frequencies_cm-1": null, "highest_polar_longitudinal_frequency_cm-1": null}, "structure": {"cell": {"a": 7.296, "c": 5.901}, "sites": [["Cu", "3e", 0.5, 0, 0], ["P", "2d", "1/3", "2/3", 0.367], ["S", "2d", "1/3", "2/3", 0.7001], ["S", "6i", 0.1855, 0.8145, 0.2136]], "relaxed_in": "r²SCAN+rVV10", "starting_structure": "a calculated one from the Open Quantum Materials Database"}, "ground_state": {"method": "r²SCAN+rVV10", "program": "dft", "energy_above_hull_meV_per_atom": 64, "magnetic_order": "ferromagnetic", "kind_of_order_is_decided_in_this_method": false}, "notes_on_the_results": {"notes": ["No permittivity is given. In r²SCAN+rVV10 the gap is under 0.3 eV, so the crystal was relaxed again in PBEsol+U, with a U of 7 eV on Cu. These results are for that crystal, and the structure that is given is the one from which it began. The new cell is 3.1% larger. In PBEsol+U the crystal has no gap, so it screens a steady field completely.", "The crystal has no gap in r²SCAN+rVV10, and a separate run found one of 1.20 eV in HSE06.", "The remaining notes are on the crystal's structure and ground state.", "The crystal's relaxation moved far from the starting structure.", "The crystal's strongest bonds, judged by their lengths, formed layers before its relaxation, and now form a three-dimensional network.", "The magnetic order is undecided, since the lowest states are too close to rank with confidence.", "The gap depends on the order: in r²SCAN+rVV10 and on the same k-points, another state, with opposed spins and no net moment, has a gap of 0.27 eV.", "The ground state's bands, in r²SCAN+rVV10, touch or overlap only slightly, and that functional can close a real gap."]}, "run_times": {"this_property": ["PBEsol+U single point (13 atoms, 48 k-points, spin-polarised): 14 s on 4 vCPUs (Intel Xeon).", "PBEsol+U single point (13 atoms, 432 k-points, spin-polarised): 13 s on 16 vCPUs (Intel Xeon).", "PBEsol+U relaxation (13 atoms, 175 k-points, spin-polarised, 7 steps): 18 s on 16 vCPUs (Intel Xeon).", "PBEsol+U single point with band energies, 2 runs (13 atoms, 432 k-points, spin-polarised): 15 s (bands at 15 k-points) and 20 s (bands at 116 k-points) on 16 vCPUs (Intel Xeon).", "Together these used 19 vCPU-minutes."]}}